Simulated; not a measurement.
{"formula": "MgSnGeCl6", "space_group": "P4_2nm", "property": "electric field gradients and quadrupole couplings", "method": {"name": "r²SCAN+rVV10", "program": "dft", "known_error": "In our tests on 74 crystals, 83 quadrupole couplings of various elements lay typically 10% from the measured ones, and within 25% four times in five, though small ones can be far off."}, "notes": ["The gradients are for atoms at rest. Vzz is the tensor's principal value of largest size. A coupling is the size of eQVzz/h, for the isotope's tabulated quadrupole moment Q (Stone, IAEA, INDC(NDS)-0833, 2021). A site's number counts its element's sites in the structure's order.", "Spin–orbit coupling is left out, which can move the gradients at and beside Sn. In our tests it moved some heavy elements' by next to nothing, and Bi's in Bi₂Se₃ by over half.", "The remaining notes are on the crystal's structure and ground state.", "The gap of a halide in r²SCAN+rVV10 is typically 25 to 35% too narrow, by our tests."], "caution": "Some of these results are doubtful; see the notes after them.", "values": {"sites": {"Mg": {"Vzz_1e21_V_per_m2": 0.36, "asymmetry": 0.98, "isotope": "25Mg", "quadrupole_coupling_size_MHz": 1.72, "highest_NQR_line_MHz": 0.456}, "Sn": {"Vzz_1e21_V_per_m2": -2.66, "asymmetry": 0.8}, "Ge": {"Vzz_1e21_V_per_m2": -2.2, "asymmetry": 0.78, "isotope": "73Ge", "quadrupole_coupling_size_MHz": 10.4, "highest_NQR_line_MHz": 1.65}, "Cl1": {"Vzz_1e21_V_per_m2": -9.55, "asymmetry": 0.6, "Vzz_axis": "at right angles to c", "isotope": "35Cl", "quadrupole_coupling_size_MHz": 18.9, "highest_NQR_line_MHz": 9.98}, "Cl2": {"Vzz_1e21_V_per_m2": -9.98, "asymmetry": 0.66, "Vzz_axis": "at right angles to c", "isotope": "35Cl", "quadrupole_coupling_size_MHz": 19.7, "highest_NQR_line_MHz": 10.5}, "Cl3": {"Vzz_1e21_V_per_m2": -9.09, "asymmetry": 0.67, "Vzz_axis": "at right angles to c", "isotope": "35Cl", "quadrupole_coupling_size_MHz": 18.0, "highest_NQR_line_MHz": 9.62}}}, "structure": {"cell": {"a": 6.301, "c": 11.849}, "sites": [["Mg", "2a", 0, 0, 0], ["Sn", "2a", 0, 0, 0.3335], ["Ge", "2a", 0, 0, 0.6683], ["Cl", "4c", 0.1832, 0.1832, 0.8366], ["Cl", "4c", 0.1992, 0.1992, 0.1517], ["Cl", "4c", 0.2207, 0.2207, 0.5059]], "relaxed_in": "r²SCAN+rVV10", "starting_structure": "a calculated one from the Alexandria database"}, "ground_state": {"method": "r²SCAN+rVV10", "program": "dft", "energy_above_hull_meV_per_atom": 83, "magnetic_order": "none"}, "notes_on_the_results": {"notes": ["By Löwdin's projections, Cl1's p orbital along the axis of Vzz holds 1.95 electrons, and the two across it 1.77 each on average; Cl2's p orbital along the axis of Vzz holds 1.96 electrons, and the two across it 1.78 each on average; Cl3's p orbital along the axis of Vzz holds 1.96 electrons, and the two across it 1.80 each on average. These counts move charge from anions to cations, so they compare only between sites with like neighbours, and to about 0.03 electron. In our tests an imbalance of under 0.2 electron followed the gradient poorly.", "Where the asymmetry is near 1, Vzz's sign and axis say little."]}, "run_times": {"this_property": ["r²SCAN+rVV10 single point with electric field gradients (18 atoms, 100 k-points): 79 s on 4 vCPUs (Intel Xeon).", "r²SCAN+rVV10 single point (18 atoms, 100 k-points): 76 s on 4 vCPUs (Intel Xeon).", "Together these used 10 vCPU-minutes."]}}